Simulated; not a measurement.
{"formula": "SnGeO4", "space_group": "I4_1md", "property": "orbital make-up of the electronic states", "method": {"name": "r²SCAN, with Löwdin's projections of the states", "program": "our DFT code", "known_error": "In our tests on 61 crystals, our DFT code and VASP agreed within 0.05 eV on a centre and 1 point on a share nine times in ten, but another choice of orbitals often changes a share by 10 to 60% of itself, and typically moves a centre by 0.1 eV, or by 0.3 for an early metal's d and 0.7 for a metal's p."}, "notes": ["Our DFT code projects the states on free atoms' orbitals, made orthogonal by Löwdin's method, and our own script averages over energy, so counts and shares are approximate.", "A shell's centre is the mean energy of the middle 80% of its filled states, over all its element's atoms, and its marks are the means around their 10% and 90% points. Its count includes its share of the bonds, so a formally empty shell has one too.", "What a shell has below the lowest energy that is counted, as in the 2s bands of N, O and F, is left out, so its count can be short.", "Energies are from the valence-band top, and states are counted down to −12 eV, or −17 for Sn 5s and Ge 4s. A shell may have gaps between its marks, so its centre is a mean and needn't be a level. Weight in a distant band can pull a mark far out, and the centre too.", "The shares of the highest filled and the lowest empty state are means over any states that are degenerate with them. Those within 0.3 eV can differ, since a flatter band nearby can outweigh that state.", "The rest of the states lies in shells that aren't named, such as most elements' outer s, or in no orbital, as between the atoms.", "These states are calculated without spin–orbit coupling, which would split Sn 5p.", "The remaining notes are on the crystal's structure and ground state.", "The gap of an oxide of Zn, Cd, In or tetravalent Sn in r²SCAN is often half the real one."], "structure": {"cell": {"a": 6.506, "c": 6.074}, "sites": [["Sn", "4a", 0, 0, 0], ["Ge", "4a", 0, 0, 0.497], ["O", "8b", 0, 0.1902, 0.2671], ["O", "8b", 0, 0.1944, 0.7327]], "relaxed_in": "r²SCAN", "starting_structure": "a calculated one from the Alexandria database"}, "values": {"filled_shells": {"Sn 5s": {"electrons_per_atom": 0.6, "centre_eV": -7.01, "lower_mark_eV": -8.5, "upper_mark_eV": -4.5}, "Sn 5p": {"electrons_per_atom": 0.9, "centre_eV": -4.29, "lower_mark_eV": -6.3, "upper_mark_eV": -2.4}, "Ge 4s": {"electrons_per_atom": 0.6, "centre_eV": -8.1, "lower_mark_eV": -9.2, "upper_mark_eV": -5.3}, "Ge 4p": {"electrons_per_atom": 1.0, "centre_eV": -4.82, "lower_mark_eV": -6.7, "upper_mark_eV": -2.9}, "O 2p": {"electrons_per_atom": 5.0, "centre_eV": -2.87, "lower_mark_eV": -6.6, "upper_mark_eV": -0.9}}, "shares_within_0.3_eV_of_the_valence_band_top_percent": {"O 2p": 99, "the rest": 1}, "shares_within_0.3_eV_of_the_conduction_band_bottom_percent": {"Ge 4s": 34, "Sn 5s": 26, "O 2p": 9, "Ge 4p": 1, "Sn 5p": 1, "the rest": 30}, "shares_of_the_highest_filled_state_percent": {"O 2p": 100}, "shares_of_the_lowest_empty_state_percent": {"Ge 4s": 35, "Sn 5s": 28, "O 2p": 4, "the rest": 32}}, "ground_state": {"method": "r²SCAN", "program": "our DFT code", "energy_above_hull_meV_per_atom": 50, "magnetic_order": "none"}, "run_times": {"this_property": ["Our DFT code, r²SCAN single point with density of states (12 atoms, 6×6×6 k-mesh, 13×13×13 k-mesh for the density of states): 18 s on 16 vCPUs (AMD EPYC)."]}}